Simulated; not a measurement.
{"step": "SiH3CH3* → CH3* + SiH3*", "face": "TiSi(210)", "about": "Part of a network of reactions for the thermal atomic layer deposition of TiSi on itself. The slab was cut from the crystal at rev-vdW-DF2's lattice (a = 6.520, b = 3.632, c = 4.994 Å), and is 8.2 Å thick, with its lowest 56% of atoms held and Si outermost. In rev-vdW-DF2 it had the lowest surface energy of 38 endings of 9 low-index faces that aren't polar, each in its smallest cell, at chemical potentials midway between those of the film's equilibria with its two neighbouring solids. In rev-vdW-DF2's tests of this slab with Cl, CO and an adatom, a finer k-mesh than the energies' moved an energy of adsorption by up to 0.005 eV (0.3%), a wider cell (where the site was the same) by 0.006 eV (0.4%), and more held layers by 0.03 eV (1.6%), where the percentages are of those energies' mean size.", "method": "Plane-wave PAW DFT in our DFT code. rev-vdW-DF2 made the structures and vibrations, from starts that learned potentials proposed, and r²SCAN+rVV10, optB88-vdW and RPBE are single points on those structures. optB88-vdW is close kin to rev-vdW-DF2, so their agreement shows little, and RPBE has no dispersion, so it binds large fragments too weakly. A star marks what is adsorbed. Each fragment is alone in its cell on a clean face, where a film that grows is crowded and rough. Energies are electronic, with no zero-point energy unless they say so. The slab is Ti32Si32, with its lowest 36 atoms held, in a cell of 0.97 nm² by 25 Å, with a dipole correction. Its k-mesh is 2×2 shifted for structures and 3×3 shifted for energies, which are extrapolated from a Gaussian smearing of 0.2 eV. Each energy had a search for lower electronic states. rev-vdW-DF2's also tested for a magnet, and the other methods have spin only where it found one. Wavenumbers are with the slab held still, so by the reduced mass the stretch of a bond to one of its atoms is too low, by up to about half where that atom is much the lighter. Reactants and products are each at their lowest found, and apart, from runs that aren't among those timed here. For a metal complex that any cycle doses, a whole silane, H2, O2, O3 and N2O, that is only among the forms in which it lands from the gas. Free molecules and solids were relaxed in rev-vdW-DF2 too, in cells and meshes of their own, and each method has one cutoff for them and the slab. Atoms count as bonded within 1.22 times the sum of their covalent radii plus 0.1 Å, and hollows of different stacking aren't told apart.", "search": "The learned potential PET-MAD began 18 scans and 40 guesses with the bonds half made, and refined the lowest, which it also tried at 24 other places. Another learned potential climbed from 32 copies of the lowest tops. DFT tried 3 of the lowest paths, and a lower one may exist. Moves between sites and conformers are taken to be faster than the step. One calculator jumped between all these structures, which is the likely cause of any warning on its trajectory's energy.", "known_errors": ["Against 15 barriers of small molecules on Ru, Rh, Ir and NiAl, derived from measurements (three are those of functionals that match molecular beams, one of them RPBE), the mean absolute error was 0.41 eV (46% of the mean size) in rev-vdW-DF2, 0.50 (55%) in r²SCAN+rVV10, 0.35 (39%) in optB88-vdW and 0.16 (18%) in RPBE. On average rev-vdW-DF2 put the 7 from the gas 0.56 eV (77%) too low, the 5 splittings on the surface 0.29 eV (31%) too low and the 3 recombinations 0.28 eV (22%) too high. In rev-vdW-DF2, 29 differences between them of over 0.2 eV (0.87 on average) were 58% off, and 86% had the right sign. So rev-vdW-DF2 missed our pass mark (0.2 eV and 25%, with differences under 50% off and 85% right in sign). RPBE met it. Trends between faces are barely tested. No measured case had a halogen, a precursor or a large ligand, or was on Mo or a silicide.", "A random 162 steps were searched again on PET-MAD alone, about three times as hard and from another seed. In rev-vdW-DF2 its top was over 0.1 eV lower (about 14% of a typical barrier) in 24, and that much higher in 11. Only 10 of the lower ones were converged saddles that lead to the products, and those were at most 0.5 eV lower.", "As a test of the program alone, VASP made r²SCAN+rVV10 single points on the same structures for 1099 steps of smaller fragments without spin. Its barriers differed from our DFT code's by a mean 0.004 eV (0.6% of their mean size), and by at most 0.03."], "outcome": "The top is a saddle that was converged on DFT's forces, with a negative curvature along its mode. DFT relaxations from its two sides gave the structures before and after it. Those could stop at 0.05 eV/Å, so either may be a shelf and no true minimum.", "top_above_the_reactants_eV": {"rev-vdW-DF2": 1.14, "r²SCAN+rVV10": 1.21, "optB88-vdW": 1.2, "RPBE": 1.35, "range": "0.21 eV, 17% of their mean size (0.07 eV without RPBE)"}, "top_above_the_free_molecule_eV": {"rev-vdW-DF2": -0.03, "r²SCAN+rVV10": -0.02, "optB88-vdW": 0.11, "RPBE": 0.97, "range": "1.00 eV, 354% of their mean size (0.14 eV without RPBE)", "signs": "too near zero to tell"}, "reaction_energy_eV": {"rev-vdW-DF2": 0.37, "r²SCAN+rVV10": 0.38, "optB88-vdW": 0.44, "RPBE": 0.62, "range": "0.25 eV, 55% of their mean size (0.07 eV without RPBE)", "signs": "agree"}, "rates": {"about": "By transition-state theory, at kT/h over the highest in free energy of the top and the two sides, with no tunnelling, diffusion or count of equivalent paths. Where two fragments meet, a constant is per site, and is to be multiplied by both coverages. The adsorbate's atoms vibrate harmonically on a rigid slab, with imaginary modes and those under 50 cm⁻¹ raised to that, which understates the entropy of what is loosely bound.", "°C": [200, 300, 400], "forward": {"rev-vdW-DF2_zero_point_change_to_the_top_eV": -0.06, "rev-vdW-DF2_prefactor_over_the_top_at_300_°C_per_s": "2.5e+12", "log10_rate_constant_per_s": {"rev-vdW-DF2": [0.8, 2.8, 4.3], "r²SCAN+rVV10": [0.1, 2.3, 3.8], "optB88-vdW": [0.2, 2.4, 3.9], "RPBE": [-1.4, 1.1, 2.8], "range": [2.2, 1.7, 1.5], "range_without_RPBE": [0.7, 0.5, 0.5]}}, "backward": {"rev-vdW-DF2_zero_point_change_to_the_top_eV": -0.01, "rev-vdW-DF2_prefactor_over_the_top_at_300_°C_per_s": "1.5e+13", "log10_rate_constant_per_s": {"rev-vdW-DF2": [5.0, 6.4, 7.5], "r²SCAN+rVV10": [4.5, 6.0, 7.1], "optB88-vdW": [5.2, 6.6, 7.6], "RPBE": [5.5, 6.9, 7.8], "range": [1.0, 0.9, 0.7], "range_without_RPBE": [0.7, 0.6, 0.5]}}, "from_the_gas": {"about": "Of an ideal gas that is trapped at every collision, and then either leaves or takes this step, on 15 sites a nm².", "collisions_per_site_and_s_at_10_Pa": [12000.0, 11000.0, 10000.0], "log10_chance_per_collision": {"rev-vdW-DF2": [-3.9, -3.9, -3.9], "r²SCAN+rVV10": [-4.0, -4.0, -4.0], "optB88-vdW": [-5.4, -5.1, -4.9], "RPBE": [-14.6, -12.7, -11.4], "range": [10.7, 8.8, 7.5], "range_without_RPBE": [1.5, 1.2, 1.0]}}}, "in_rev-vdW-DF2": {"apart": {"SiH3CH3*": "Si to 1 Si and 2 Ti; H to 1 Ti (×2)", "CH3*": "C to 1 Si and 2 Ti; H to 1 Ti", "SiH3*": "Si to 1 Si and 2 Ti; H to 1 Ti (×2)"}, "along_the_path": {"before": {"eV_against_the_top_on_the_structures_mesh": -1.16, "parting_C1–Si5_Å": 1.89, "bonded": "Si to 1 Si and 2 Ti; H to 1 Ti (×2)"}, "top": {"eV_against_the_top_on_the_structures_mesh": 0.0, "parting_C1–Si5_Å": 2.27, "bonded": "C to 1 Ti; H to 1 Ti (×3); Si to 1 Si and 3 Ti"}, "after": {"eV_against_the_top_on_the_structures_mesh": -0.21, "parting_C1–Si5_Å": 3.32, "bonded": "C to 1 Ti; Si to 1 Si and 2 Ti; H to 1 Ti (×2)"}}, "at_the_top": {"bonds_to_the_slab_Å": {"C1–Ti(s)": [2.27], "H2–Ti(s)": [2.06], "Si5–Si(s)": [2.44], "Si5–Ti(s)": [2.63, 2.88, 2.97], "H6–Ti(s)": [1.81], "H7–Ti(s)": [1.99]}, "own_bonds_Å": {"C1–H2": 1.13, "C1–H3": 1.1, "C1–H4": 1.1, "C1–Si5": 2.27, "Si5–H6": 1.73, "Si5–H7": 1.58, "Si5–H8": 1.49}, "bader_charge_e": -0.67, "bader_charges_e": {"C1": -0.53, "H2": -0.04, "H3": 0.03, "H4": 0.03, "Si5": 1.69, "H6": -0.6, "H7": -0.65, "H8": -0.6}, "work_function_eV": {"clean": 4.59, "with_it": 4.41}, "d_band_centre_of_the_bonded_atoms_when_clean_eV": 1.03, "largest_move_of_a_slab_atom_Å": 0.23, "wavenumbers_cm-1": "111i 83 136 159 273 315 386 395 551 658 685 753 880 986 1102 1248 1311 1421 1574 1648 2102 2656 2966 3038", "structure_Å": "C1 0.00 0.00 2.03; H2 0.42 -1.00 1.71; H3 -0.88 -0.23 2.63; H4 0.78 0.44 2.67; Si5 -0.68 2.05 1.33; H6 -1.69 3.45 1.38; H7 0.74 2.73 1.22; H8 -1.03 2.04 2.78; Ti(s) 0.14 -0.35 -0.22; Si(s) -1.61 1.56 -0.86; Ti(s) 0.76 2.73 -0.77; Ti(s) -2.06 3.97 -0.31"}}, "run_times": ["a search for a fragment's poses with the learned potential PET-MAD (72 atoms): 251 s on 16 vCPUs (AMD EPYC).", "a search for a step's saddles with the learned potential PET-MAD (72 atoms): 618 s on 16 vCPUs (AMD EPYC).", "rev-vdW-DF2 search for a saddle and its ends in our DFT code, with the learned potential PET-MAD choosing the steps, 2 runs (72 atoms): 1,018 to 1,436 s each on 16 vCPUs (AMD EPYC, Intel Xeon).", "rev-vdW-DF2 relaxation of a slab in our DFT code (64 atoms): 52 s on 16 vCPUs (Intel Xeon).", "rev-vdW-DF2 single point on a slab in our DFT code, with a search for lower electronic states, 3 runs (64 to 72 atoms): 60 to 227 s each on 16 vCPUs (AMD EPYC, Intel Xeon).", "r²SCAN+rVV10 single point on a slab in our DFT code, with a search for lower electronic states, 2 runs (64 to 72 atoms): 175 to 346 s each on 16 vCPUs (Intel Xeon).", "optB88-vdW single point on a slab in our DFT code, with a search for lower electronic states, 2 runs (64 to 72 atoms): 39 to 72 s each on 16 vCPUs (AMD EPYC, Intel Xeon).", "RPBE single point on a slab in our DFT code, with a search for lower electronic states, 2 runs (64 to 72 atoms): 21 to 32 s each on 16 vCPUs (AMD EPYC, Intel Xeon).", "searches for saddles and their ends with a learned potential, and not DFT (72 atoms): 24 s on one shared H100.", "rev-vdW-DF2 force constants of an adsorbate by finite differences in our DFT code, 2 runs (72 atoms): 190 to 689 s each on 16 vCPUs (AMD EPYC, Intel Xeon)."]}